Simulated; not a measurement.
{"formula": "Ba2(HF2)(PF6)F2", "space_group": "P-1", "property": "effective masses", "method": {"name": "r²SCAN without spin–orbit coupling or phonons, as the bare bands' conductivity masses, averaged over each edge's carriers at 300 K", "program": "The DFT code and BoltzTraP2 26.3.1", "known_error": "We have no test on bands as narrow as its holes', whose masses depend strongly on the functional, and whose real carriers often hop as small polarons, while in our tests the electrons' masses of 12 semiconductors were 8% off HSE06's."}, "notes": ["A carrier's mass is the harmonic mean over directions.", "The distance to the next band is the least at one k-point, among the states within 0.1 eV of the edge.", "Values are capped at 50 mₑ. A heavier mass is only rough, and the interpolation's noise can make it far too light.", "The remaining notes are on the crystal's structure and ground state.", "The gap of a halide in r²SCAN is typically 25 to 35% too narrow, by our tests."], "structure": {"cell": {"a": 4.728, "b": 4.947, "c": 9.007, "alpha": 86.96, "beta": 77.38, "gamma": 81.25}, "sites": [["Ba", "2i", 0.3225, 0.5435, 0.3049], ["P", "1a", 0, 0, 0], ["H", "1f", 0.5, 0, 0.5], ["F", "2i", 0.0991, 0.085, 0.1494], ["F", "2i", 0.1648, 0.2344, 0.9011], ["F", "2i", 0.2059, 0.525, 0.5962], ["F", "2i", 0.2975, 0.7809, 0.9598], ["F", "2i", 0.4079, 0.0234, 0.3926]], "relaxed_in": "r²SCAN", "starting_structure": "a calculated one from the Open Quantum Materials Database"}, "values": {"electron_mass_mₑ": 0.66, "electron_masses_by_direction_mₑ": {"at 26° from [1−10]": 0.61, "at 19° from c": 0.67, "at 12° from [110]": 0.7}, "electron_density_of_states_mass_mₑ": 0.64, "effective_density_of_conduction_states_at_300_K_per_cm3": 1.3e+19, "conduction_bottom_at": "Γ", "distance_to_the_next_conduction_band_eV": 1.49, "hole_mass_mₑ": 4.5, "hole_masses_by_direction_mₑ": {"along a": 1.5, "normal to the ac plane": "over 50", "normal to the ab plane": "over 50"}, "hole_density_of_states_mass_mₑ": 12, "effective_density_of_valence_states_at_300_K_per_cm3": 1e+21, "valence_top_at": "Γ", "distance_to_the_next_valence_band_eV": 0.15}, "ground_state": {"method": "r²SCAN", "program": "dft", "energy_above_hull_meV_per_atom": 20, "magnetic_order": "none"}, "notes_on_the_results": {"notes": ["Holes, whose edge lies at Γ: 1.50 mₑ along a, 460 normal to the ac plane and 12000 normal to the ab plane, with a harmonic mean of 4.48. Their density-of-states mass, with all bands and valleys, is 11.8 mₑ. At the edge's own wavevector, the next band lies 0.32 eV lower. Among the states within 0.1 eV of the edge, that vertical distance falls to about 0.15 eV."]}, "run_times": {"this_property": ["r²SCAN single point with band energies, 5 runs (14 atoms, 48 k-points): from 13 s (bands at 146 k-points) to 17 s (bands at 320 k-points) on 16 vCPUs (Intel Xeon), summing to 75 s.", "r²SCAN single point with band energies (14 atoms, 48 k-points, bands at 1 k-point): 15 s on 4 vCPUs (Intel Xeon).", "BoltzTraP2, band interpolation and Boltzmann transport (14 atoms, 5 bands, 624 irreducible k-points): 9 s on 4 vCPUs (AMD EPYC).", "Together these used 22 vCPU-minutes."]}}